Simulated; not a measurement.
{"formula": "Cu2ZnSnS4", "space_group": "I-4", "property": "relaxed structure and ground state", "method": {"name": "B3LYP", "program": "dft", "in_general": "The crystal is relaxed with density functional theory in a plane-wave PAW code, using B3LYP, a hybrid functional that was fitted to molecules, with a fifth of exact exchange, with spin. DFT starts from a learned potential's guess (PET-MAD or PET-OMat) where that lies near the starting structure, and from the starting structure too where the guess goes far. A few collinear magnetic orders are tried wherever a moment survives, and the relaxation keeps the starting symmetry unless such an order lowers it. All this is at 0 K, for perfectly ordered crystals, without zero-point energy, spin–orbit coupling, a Hubbard U or long-range dispersion forces. Here r²SCAN relaxes each crystal first and searches its magnetic orders. B3LYP then relaxes it again on a coarser k-mesh, and its energy is corrected to the usual mesh by the change that r²SCAN shows between the two. In HSE06, where we tested it, that leaves an error of about 2 meV per atom in an insulator, and up to 20 in a metal. Where both functionals give a crystal no moments and a gap of over 0.15 eV, and r²SCAN shows that the coarser mesh displaces its structure, that is corrected in the same way."}, "structure": {"cell": {"a": 5.545, "c": 11.049}, "sites": [["Cu", "2a", 0, 0, 0], ["Cu", "2c", 0, 0.5, 0.25], ["Zn", "2b", 0, 0, 0.5], ["Sn", "2d", 0, 0.5, 0.75], ["S", "8g", 0.2455, 0.2559, 0.3779]], "relaxed_in": "B3LYP", "starting_structure": "a measured one from the Crystallography Open Database", "before_relaxation": {"space_group": "I-4", "cell": {"a": 5.434, "c": 10.85}, "sites": [["Cu", "2a", 0, 0, 0], ["Cu", "2c", 0, 0.5, 0.25], ["Zn", "2b", 0, 0, 0.5], ["Sn", "2d", 0, 0.5, 0.75], ["S", "8g", 0.2434, 0.2562, 0.3782]]}}, "values": {"volume_Å3_per_atom": 21.23, "density_g_per_cm3": 4.3, "formation_energy_eV_per_atom": -0.606, "band_gap_eV": 1.53, "least_direct_gap_eV": 1.53, "magnetic_order": "none"}, "measured": ["Measured at 293 K: a = 5.434 Å and c = 10.850 Å (Choubrac et al., Inorganic Chemistry, 2012; COD 4328658). The relaxed volume is 6.0% larger. In the measured cell, the relaxed fractional coordinates put every atom within 0.02 Å of its measured place."], "notes_on_the_results": {"notes": ["Relaxed Cu₂ZnSnS₄: space group I-4, 8 atoms in the primitive cell, 21.23 Å³ per atom, 4.30 g/cm³", "Neighbours: Cu1 has 4 S at 2.38 Å [CuS₄ tetrahedron]. Cu2 has 4 S at 2.38 Å [CuS₄ tetrahedron]. Zn has 4 S at 2.38 Å [ZnS₄ tetrahedron]. Sn has 4 S at 2.45 Å [SnS₄ tetrahedron]. S has 2 Cu at 2.38 Å, 1 Zn at 2.38 Å and 1 Sn at 2.45 Å. The shortest Cu–Cu distance is 3.91 Å, Cu–Zn 3.91 Å, Cu–Sn 3.91 Å and Zn–Sn 3.91 Å.", "Formation energy: −0.606 eV per atom, from fcc Cu (space group Fm-3m), hcp Zn (space group P6_3/mmc), grey Sn (space group Fd-3m) and orthorhombic S₈ (space group Fddd).", "Magnetism: no moments. No lower state with moments came from a search in r²SCAN, or from a start with high spins in B3LYP.", "r²SCAN had relaxed the crystal to 19.83 Å³ per atom.", "Band gap (B3LYP): 1.53 eV, direct, at Γ. On this structure r²SCAN's gap is 0.39 eV, and direct."]}, "run_times": {"this_calculation": ["r²SCAN single point, 5 runs (8 atoms): from 7 s (75 k-points, spin-polarised) to 12 s (245 k-points) on 4 vCPUs, summing to 46 s.", "r²SCAN relaxation (8 atoms, 128 k-points, 4 steps): 16 s on 4 vCPUs (Intel Xeon Platinum 8488C).", "B3LYP single point, 3 runs (8 atoms): from 13 s (4×4×4 k-mesh) to 34 s (4×4×4 k-mesh, spin-polarised) on 16 vCPUs (AMD EPYC), summing to 74 s.", "B3LYP single point, 2 runs (8 atoms, 4×4×4 k-mesh): 40 s and 63 s (spin-polarised) on 16 vCPUs (AMD EPYC).", "PBEsol+U single point (8 atoms, 16 k-points, spin-polarised): 3 s on 4 vCPUs (AMD EPYC 9R45).", "B3LYP relaxation (8 atoms, 4×4×4 k-mesh, 5 steps): 61 s on 16 vCPUs (Intel Xeon Platinum 8488C).", "r²SCAN single point with band energies, 2 runs (8 atoms, 128 k-points): 10 s (bands at 3 k-points) and 40 s (bands at 126 k-points) on 4 vCPUs (Intel Xeon).", "B3LYP single point with band energies (8 atoms, 5×5×5 k-mesh, bands at 1 k-point): 43 s on 16 vCPUs (Intel Xeon).", "Together these used 83 vCPU-minutes."]}}